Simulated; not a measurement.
{"formula": "SrAg2Al3", "space_group": "P6/mmm", "property": "surface energy and work function", "of": {"face": "(0 0 0 1)", "terminations": ["SrAg2, with 3 Al at 2.20 Å beneath it as cut", "3 Al, with SrAg2 at 2.20 Å beneath it as cut"]}, "method": {"name": "r²SCAN on a slab", "program": "dft", "known_error": "In our r²SCAN tests, work functions were 0.2 eV too low on average and up to 0.7 (37 faces of 16 crystals), and five elements' mean surface energies within 21% of measurement; compounds' are untested."}, "notes": ["The surface stress is rough: in our test on one face of a metal, it went from 0.8 to 1.9 N/m with the mesh and the thickness.", "The cut breaks 21.9 Ag–Al (2.74 Å) and 21.9 Sr–Al (3.58 Å) bonds per nm², for the two new faces together.", "The slab's two sides differ, so its energy and stress are their means, and any pair of numbers is in the order of the terminations.", "The slab is bare and stoichiometric. A learned potential (PET-OMat) chose its cut and starting positions, from which r²SCAN relaxed it, with its middle held. A reconstruction may have been missed, and no other thickness was tried."], "structure": {"cell": {"a": 5.63, "c": 4.41}, "sites": [["Sr", "1a", 0, 0, 0], ["Ag", "2c", "1/3", "2/3", 0], ["Al", "3g", 0.5, 0, 0.5]], "relaxed_in": "r²SCAN", "starting_structure": "a calculated one from the Alexandria database", "slab": {"atoms": 24, "thickness_A": 17.6, "surface_cell": {"a": 5.63, "b": 5.63, "gamma": 120.0}}}, "values": {"mean_surface_energy_J_per_m2": 1.24, "work_function_eV": [3.58, 4.65], "mean_tensile_surface_stress_averaged_over_directions_N_per_m": 1.4, "outer_atoms_move_out_from_slab_middle_A": [{"Sr": 0.12, "Ag": -0.05}, {"Al": 0.09}]}, "ground_state": {"method": "r²SCAN", "program": "dft", "energy_above_hull_meV_per_atom": 0, "magnetic_order": "none"}, "run_times": {"this_property": ["The learned potential PET-OMat, first guess at the structure, which DFT may not use (6 atoms): 9 s on 4 vCPUs (AMD EPYC).", "The learned potential PET-OMat, screening and relaxations of candidate slabs, 3 runs (at most 112 atoms): from 27 s (1 face) to 2.2 min (12 faces) on 16 vCPUs, summing to 3.2 min.", "r²SCAN relaxation in a fixed cell, 5 runs (cell with vacuum): from 16 s (18 atoms, 63 k-points, 4 steps) to 6.2 min (60 atoms, 24 k-points, 4 steps) on 16 vCPUs, summing to 13 min.", "r²SCAN single point, 6 runs: from 22 s (24 atoms, 100 k-points, cell with vacuum) to 5.5 min (60 atoms, 48 k-points, cell with vacuum) on 16 vCPUs, summing to 11 min.", "r²SCAN single point, 3 runs (6 atoms): from 14 s (1,500 k-points) to 72 s (1,820 k-points) on 4 vCPUs (Intel Xeon), summing to 2.0 min.", "Together these used 7.5 vCPU-hours.", "These runs were for 5 cuts of its faces together."]}}